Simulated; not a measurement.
{"formula": "ZnTe", "space_group": "P6_422", "property": "surface energy and band edges", "of": {"face": "(1 0 -1 2)", "termination": "ZnTe, with ZnTe at 0.49 Å and ZnTe at 0.98 Å beneath it as cut"}, "method": {"name": "r²SCAN+rVV10 on a slab, with HSE06 for the band edges that are marked so", "program": "dft", "known_error": "In our tests on ten faces, ionisation energies were on average 0.4 eV off in HSE06 and 0.8 in r²SCAN, and up to 1.1 and 1.7 too low (MgO), and seven faces' affinities 0.3 and 0.4 eV off on average, and up to 0.9 and 1.2; the surface energy is untested."}, "notes": ["The cut breaks 7.7 Zn–Te (2.68 Å) bonds per nm², for the two new faces together.", "The slab is bare and stoichiometric. A learned potential (PET-OMat) chose its cut and starting positions, from which r²SCAN+rVV10 relaxed it, with its middle held. A reconstruction may have been missed.", "The remaining notes are on the crystal's structure and ground state.", "Without spin–orbit coupling, a narrow gap in r²SCAN+rVV10 of a compound of Sb, Te, Hg or Tl can be too wide as well as too narrow.", "With spin–orbit coupling a gap in r²SCAN+rVV10 is usually too narrow, so it needn't be nearer the real one than the gap without."], "caution": "Some of these results are doubtful; see the notes after them.", "values": {"surface_energy_J_per_m2": 0.39, "ionisation_energy_eV": 5.33, "electron_affinity_eV": 4.27, "ionisation_energy_hse06_eV": 5.54, "electron_affinity_hse06_eV": 4.11, "gap_at_face_eV": 1.06, "tensile_surface_stress_averaged_over_directions_N_per_m": 0.5, "outer_atoms_move_out_from_slab_middle_A": {"Zn": -0.98, "Te": 0.24}}, "measured": ["Measured on ZnTe (cubic, F-43m): electron affinity 3.5 eV.", "Measured on ZnTe (F-43m): electron affinity 3.53 eV.", "Measured on ZnTe (F-43m): ionisation energy 5.79 eV.", "Measured on ZnTe (cubic): ionisation energy 5.76 eV (298 K, photoelectric threshold).", "Measured on ZnTe (F-43m): surface energy 0.56 J/m² ((110) face, fracture energy, fracture experiments)."], "structure": {"cell": {"a": 4.272, "c": 9.674}, "sites": [["Zn", "3c", 0.5, 0, 0], ["Te", "3d", 0.5, 0, 0.5]], "relaxed_in": "r²SCAN+rVV10", "starting_structure": "a calculated one from the Materials Project", "slab": {"atoms": 42, "thickness_A": 20.6, "surface_cell": {"a": 4.27, "b": 12.18, "gamma": 90.0}}}, "ground_state": {"method": "r²SCAN+rVV10", "program": "dft", "energy_above_hull_meV_per_atom": 141, "magnetic_order": "none"}, "notes_on_the_results": {"notes": ["Relaxing forms new Zn–Te bonds of 2.98 Å in place of severed ones.", "It moves Zn atoms by up to 1.1 Å, so the values are of a face that has rearranged, and may no longer end as it was cut.", "The values leave out spin–orbit coupling, which takes the crystal's gap from 1.06 to 0.92 eV, and can move both band edges.", "The remaining notes are on the crystal's structure and ground state.", "The crystal's relaxation began in space group P3_121 with 6 atoms in the primitive cell, and ended within 0.03 Å of the higher symmetry of space group P6_422.", "The crystal lies 141 meV per atom above another structure of this formula, a measured one (COD 1540181) in space group F-43m."]}, "run_times": {"this_property": ["The learned potential PET-OMat, first guess at the structure, which DFT may not use (6 atoms): 11 s on 4 vCPUs (AMD EPYC).", "The learned potential PET-OMat, screening and relaxations of candidate slabs, 3 runs (at most 128 atoms): from 53 s (1 face) to 5.8 min (13 faces) on 16 vCPUs, summing to 8.5 min.", "r²SCAN+rVV10 relaxation in a fixed cell, 8 runs (cell with vacuum): from 22 s (24 atoms, 8 k-points, 5 steps) to 5.0 min (84 atoms, 12 k-points, 9 steps) on 16 vCPUs (AMD EPYC), summing to 11 min.", "r²SCAN+rVV10 single point, 9 runs (cell with vacuum): from 16 s (30 atoms, 10 k-points) to 2.0 min (84 atoms, 14 k-points) on 16 vCPUs (AMD EPYC), summing to 6.3 min.", "r²SCAN+rVV10 single point, 6 runs: from 13 s (6 atoms, 90 k-points) to 55 s (12 atoms, 140 k-points) on 4 vCPUs (AMD EPYC), summing to 2.6 min.", "r²SCAN+rVV10 single point with band energies, 4 runs (cell with vacuum): from 64 s (36 atoms, 15 k-points, bands at 21 k-points) to 4.7 min (84 atoms, 14 k-points, bands at 15 k-points) on 16 vCPUs (AMD EPYC), summing to 10 min.", "r²SCAN+rVV10 single point with band energies, 2 runs (6 atoms, bands at 1 k-point): 6 s (75 k-points) and 7 s (144 k-points) on 4 vCPUs (AMD EPYC).", "HSE06 single point with band energies (6 atoms, 144 k-points, bands at 3 k-points): 44 s on 16 vCPUs (AMD EPYC).", "HSE06 single point, 3 runs (cell with vacuum): from 50 s (24 atoms, 6 k-points) to 3.1 min (60 atoms, 3 k-points) on 16 vCPUs (AMD EPYC), summing to 4.8 min.", "Together these used 11 vCPU-hours.", "These runs were for 4 cuts of its faces together."]}}